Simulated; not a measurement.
{"formula": "Mo2Se3S", "space_group": "P-6m2", "property": "vacancy", "of": {"defect": "S vacancy", "charge": 0}, "method": {"name": "r²SCAN+rVV10 supercell, relaxed in a fixed cell", "program": "dft", "known_error": "In 25 pure metals the vacancy's energy was 0.3 eV from the measured one on average and up to 1.1 eV off, and five vacancies other than O's in compounds with a gap were 0.2 to 1.1 eV too low; no alloy or metallic compound was checked, and of magnetic compounds only two oxides, whose O vacancies were 0.3 and 0.9 eV too high."}, "notes": ["It is in a supercell of 108 atoms that repeats every 9.8 Å.", "In the compound the chemical potential of S is at most its element's, and wherever it is lower, the vacancy costs less by as much.", "Only the neutral defect was calculated, though in a crystal with a gap a charged one may cost less."], "caution": "The crystal's structure or ground state is in some doubt; see the notes after the results.", "structure": {"cell": {"a": 3.27, "c": 25.868}, "sites": [["Mo", "1a", 0, 0, 0], ["Mo", "1b", 0, 0, 0.5], ["Mo", "2h", "1/3", "2/3", 0.2456], ["Se", "2g", 0, 0, 0.1811], ["Se", "2g", 0, 0, 0.3102], ["Se", "2h", "1/3", "2/3", 0.4355], ["S", "2h", "1/3", "2/3", 0.059]], "relaxed_in": "r²SCAN+rVV10", "starting_structure": "a calculated one from the Alexandria database"}, "values": {"formation_energy_with_its_atom_put_in_its_element_eV": 3.46, "the_same_with_no_atom_moved_eV": 3.58, "element_as": "orthorhombic S₈ (space group Fddd)", "change_of_net_moment_muB": 0.0}, "ground_state": {"method": "r²SCAN+rVV10", "program": "dft", "energy_above_hull_meV_per_atom": 9, "magnetic_order": "none"}, "notes_on_the_results": {"notes": ["Relaxing moves the nearest atoms: 3 Mo by 0.01 Å inwards.", "The crystal's gap in r²SCAN+rVV10 is 0.44 eV, and the vacancy leaves 2.0 empty states in it, about 0.3 eV above the valence band. Its filled levels lie in the valence band or near it, so any electrons that it frees lie that low, which doesn't rule out a deep donor.", "A learned potential (PET-OMat) gave DFT its first guess, and found no other low minimum by pushing the atoms around this vacancy.", "The remaining notes are on the crystal's structure and ground state.", "The crystal's relaxation began in space group P3m1 with 12 atoms in the primitive cell, and ended within 0.03 Å of the higher symmetry of space group P-6m2.", "In r²SCAN+rVV10, a gap as narrow as this crystal's is often half the real one, or less."]}, "run_times": {"this_property": ["The learned potential PET-OMat, relaxations of a supercell with a vacancy (107 atoms, 1 defect position): 77 s on 16 vCPUs (AMD EPYC).", "r²SCAN+rVV10 relaxation in a fixed cell, 2 runs (9 k-points): 86 s (108 atoms, 4 steps) and 2.4 min (107 atoms, 7 steps) on 16 vCPUs (AMD EPYC).", "r²SCAN+rVV10 single point, 4 runs (107 atoms): from 77 s (9 k-points) to 2.8 min (9 k-points, spin-polarised) on 16 vCPUs (AMD EPYC), summing to 8.9 min.", "r²SCAN+rVV10 single point (12 atoms, 81 k-points): 14 s on 4 vCPUs (AMD EPYC).", "Together these used 3.7 vCPU-hours.", "Its runs, timed or not, include those on the perfect crystal, but not any shared ones behind its element's energy."]}}